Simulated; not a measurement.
{"subject": "A step of wet etching: the Ge–Ge bond of Ge(SiH₃)₂(OH)–GeH₃, attacked in water by HF₂⁻, with 3 further water molecules", "context": "The cluster is a free molecule that stands for one site of SiGe, with no lattice to hold it. The etchant is met in buffered and dilute HF. Clusters and etchants are crossed systematically, so this needn't be a workable etch, and one step's rate isn't a film's etch rate.", "cluster_smiles": "[OH][Ge:1]([SiH3])([SiH3])[GeH3:2]", "etchant_smiles": "[F-:3].F", "numbered_atoms": "1 is the centre, 2 leaves it, and 3 or an atom like it attacks. Protons on N, O, S and halogens are free to move, so the names are of the starting forms.", "total_charge": -1, "method": {"search": "A learned potential (OrbMol-v2), with a correction for the solvent that we fitted to DFT, searched at random for the complexes, intermediates and saddles, with protons passing directly or by way of the other molecules. It kept only paths on which the named etchant breaks the named bond, though a water may bind the centre too, and which leave the cluster's other bonds whole. So an attack by another of the molecules, on another bond or on a capping group may be faster. Most of that search ran on a quicker network that we taught to copy the potential, which then refined the lowest. All structures are closed shells, so no path by way of radicals, or of the solid's own electrons and holes, was searched.", "structures_and_vibrations": "B3LYP-D4 in PySCF, in a C-PCM continuum of water with SMD's radii (but at least 2 Å for metals), then converged the lowest candidates, followed each saddle downhill to both its ends by relaxations in short steps, and gave the vibrations, by differences of its forces. Its basis is def2-SVP on H to F, and def2-TZVP on heavier atoms without the main groups' f functions, with diffuse functions on N, chalcogens and halogens. Every structure, vibration and energy here is from DFT or beyond. ", "energies": "Final energies are single points by PySCF, in the def2-TZVPD basis with density fitting, in SMD's continuum of water at 25 °C, with SMD18's radii for Br and I and at least 2 Å for each metal. Elements past Kr have def2's scalar-relativistic core potentials, and there is no other relativity, no spin–orbit coupling and no counterpoise correction. The second continuum is C-PCM, with 1.2 times the van der Waals radii (1.32 Å for H, and at least 2.4 Å for metals) and no surface tensions. The values in a vacuum are on the same structures. There most ions with two or more negative charges don't bind their last electrons, which only the basis holds in. CCSD(T) is a composite estimate of its basis limit in a vacuum, with ωB97M-V's solvation energy added: Hartree–Fock in quadruple zeta, MP2's correlation extrapolated from triple and quadruple zeta (both by PySCF), and Psi4's DLPNO-CCSD(T) less its local MP2 in triple zeta, with its normal cut-offs, but for a tight one on pairs and looser ones on triples. The bases are jun-cc-pV(n+d)Z for H, B to F and Al to Cl, cc-pwCVnZ for the d block, and aug-cc-pwCVnZ less its highest diffuse shell for the heavier p block, with core potentials from Cu on. The d block's outer cores and the heavier p block's d shells are correlated, and other cores are frozen. On 14 small reactions of ours, the local approximation was 0.014 eV (0.6% of their mean size) from canonical CCSD(T) on average, and at most 0.04 eV (3%), and bound every complex a little too weakly.", "charges_and_bond_orders": "Charges, Wiberg's bond orders (both in intrinsic atomic orbitals) and frontier levels are ωB97M-V's in SMD. Atoms are numbered by their lines in that point's own structure, and angles are in degrees.", "free_energies": "A free energy adds to each method's energy the zero-point and thermal terms of a rigid rotor and harmonic oscillator, with Grimme's free-rotor entropy for soft modes, at 1 mol/L. Each state is the lowest arrangement that was found for it, with no symmetry number or entropy of conformers, so values are for one bond. Changes of conformer and of hydrogen bonds, the moves of protons away from an intermediate's centre or within the reactants' and products' complexes, and a metal's uptake of water are all taken to be fast.", "barriers_and_rates": "The barrier is the largest rise in free energy along the path, from the separate reactants, their complex, or any intermediate that is reached before that rise's top. B3LYP-D4, with estimated thermal terms, judges which minima off the path are so reached. But where such a minimum seemed deep enough to raise the barrier, and its way in lay within about 30 kJ/mol of that top, ωB97M-V at 25 °C settles it for all methods. Every method's barrier is along the path that is lowest by ωB97M-V, which needn't be its own lowest. Rates are Eyring's, with no tunnelling or recrossing. The continuum is that of pure water at 25 °C at every temperature, which is a rough stand-in for a hot or concentrated bath, and its own entropy is counted in the energy. Bringing molecules together costs a gas's entropy here, so a barrier from the separate reactants probably grows too fast with temperature, by roughly 15 kJ/mol in 100 K, and these rates give no reliable activation energy."}, "known_errors": "These calculations missed their check against measurements, in every method. On 31 measured rates of molecules in water, ωB97M-V's barriers are 13 kJ/mol (17%) off on average, which is over a hundredfold in rate. It orders 49 of 53 clearly different pairs of molecules' rates rightly, but its differences are about as far off as the measured ones are large. Against 19 etch rates of Si, Ge and their compounds, each taken as one site's barrier, it's 27 kJ/mol (30%) off, and orders only 16 of 21 clear pairs rightly, so it doesn't predict selectivities. Its 22 activation energies are 30 kJ/mol (51%) too low on average. No molecule tested an oxidation, fluoride's attack on Si, or any bond of Si or Ge but Si–O, and nothing tested HfO₂, ZrO₂, a low-k film or any III–V compound but AlN. For bonds of Ge, ωB97M-V rightly makes SiGe slower than Si in TMAH, but with a barrier 40 kJ/mol (46%) too high. That of Ge in H₂O₂ is 57 (83%) too high, which wrongly makes it slower than Si there, though it really etches far faster. In our own tests, three new searches in place of the one, with an earlier and less thorough way of following them up, moved 102 barriers by 4 kJ/mol (6%) on average, 13 of them by over 10, and by at most 26. Converging and vibrating the structures again in a triple-zeta basis on every atom moved 21 smaller cases' barriers by 1.2 kJ/mol (1.4%) on average, and by at most 4. The forces leave out the grid's response. Adding it, on a finer grid, moved 34 structures' free energies by 0.3 kJ/mol on average (0.4% of a typical barrier), and by at most 3.", "separate_reactants": {"about": "The zero of every level is the cluster alone at 1 mol/L, and the etchant together with its waters at 1 mol/L, each in the continuum. The etchant's waters are arranged as in a further search, for forms with fewer hydrogen bonds, whose softer vibrations lower the free energy. ", "cluster": {"centre": "Ge2", "centre's_charge": 0.37, "centre's_neighbours": [{"atoms": "Ge2–Ge5", "group": "GeH₃, which leaves", "length_ang": 2.45, "bond_order": 0.95, "charge": 0.27}, {"atoms": "Ge2–O1", "group": "OH", "length_ang": 1.852, "bond_order": 0.73, "charge": -0.89, "hydrogen_bonds_accepted": 0, "angle_from_the_leaving_atom": 108}, {"atoms": "Ge2–Si3", "group": "SiH₃", "length_ang": 2.397, "bond_order": 0.97, "charge": 0.44, "angle_from_the_leaving_atom": 113}, {"atoms": "Ge2–Si4", "group": "SiH₃", "length_ang": 2.404, "bond_order": 0.96, "charge": 0.42, "angle_from_the_leaving_atom": 113}], "highest_filled_eV": -9.115, "lowest_empty_eV": 0.834}, "etchant_with_its_waters": {"molecules": "HF₂⁻ + 3 H₂O", "highest_filled_eV": -11.33, "imaginary_modes_counted_as_real_per_cm": ["52i"]}}, "mechanism": "direct: no adduct of the new group was found to lie on the path", "lowest_path_found": [{"point": "the reactants' complex", "molecules": "Ge₂Si₂H₁₀O + HF₂⁻ + 3 H₂O", "free_energy_at_25_C_kJ_per_mol": {"ωB97M-V": 30.4, "PBE0-D3(BJ)": 27.7, "r²SCAN-D4": 21.8, "LC-ωPBE-D3(BJ)": 34.3, "ωB97M-V in C-PCM": 30.1}, "energy_without_thermal_terms_by_ωB97M-V_kJ_per_mol": -46.2, "centre": "Ge2", "centre's_charge": 0.36, "centre's_neighbours": [{"atoms": "Ge2–Ge5", "group": "GeH₃, which leaves", "length_ang": 2.448, "bond_order": 0.96, "charge": 0.27}, {"atoms": "Ge2–O1", "group": "OH", "length_ang": 1.85, "bond_order": 0.73, "charge": -0.86, "hydrogen_bonds_accepted": 1, "angle_from_the_leaving_atom": 109}, {"atoms": "Ge2–Si3", "group": "SiH₃", "length_ang": 2.402, "bond_order": 0.97, "charge": 0.42, "angle_from_the_leaving_atom": 113}, {"atoms": "Ge2–Si4", "group": "SiH₃", "length_ang": 2.402, "bond_order": 0.96, "charge": 0.43, "angle_from_the_leaving_atom": 112}]}, {"point": "saddle 1", "what": "Between the two ends of its descents, Ge2–F6 forms and Ge2–Ge5 breaks.", "unstable_mode_per_cm": "16i", "that_mode_mostly_changes": ["Ge2–Ge5"], "free_energy_at_25_C_kJ_per_mol": {"ωB97M-V": 134.3, "PBE0-D3(BJ)": 137.8, "r²SCAN-D4": 128.2, "LC-ωPBE-D3(BJ)": 157.1, "ωB97M-V in C-PCM": 129.8}, "energy_without_thermal_terms_by_ωB97M-V_kJ_per_mol": 57.9, "centre": "Ge2", "centre's_charge": 0.83, "centre's_neighbours": [{"atoms": "Ge2–Ge5", "group": "GeH₃, which leaves", "length_ang": 3.531, "bond_order": 0.13, "charge": -0.38}, {"atoms": "Ge2–O1", "group": "OH", "length_ang": 1.824, "bond_order": 0.76, "charge": -0.84, "hydrogen_bonds_accepted": 1, "angle_from_the_leaving_atom": 101}, {"atoms": "Ge2–Si3", "group": "SiH₃", "length_ang": 2.401, "bond_order": 0.94, "charge": 0.42, "angle_from_the_leaving_atom": 71}, {"atoms": "Ge2–Si4", "group": "SiH₃", "length_ang": 2.394, "bond_order": 0.95, "charge": 0.44, "angle_from_the_leaving_atom": 73}, {"atoms": "Ge2–F6", "group": "F", "length_ang": 1.871, "bond_order": 0.5, "charge": -0.61, "hydrogen_bonds_accepted": 1, "angle_from_the_leaving_atom": 162}]}, {"point": "intermediate 1", "what": "an intermediate with the bond broken and a new group on the centre", "molecules": "GeSi₂H₇OF + GeH₃⁻ + HF + 3 H₂O", "free_energy_at_25_C_kJ_per_mol": {"ωB97M-V": 125.5, "PBE0-D3(BJ)": 125.6, "r²SCAN-D4": 116.8, "LC-ωPBE-D3(BJ)": 148.1, "ωB97M-V in C-PCM": 119.4}, "energy_without_thermal_terms_by_ωB97M-V_kJ_per_mol": 50.5, "centre": "Ge2", "centre's_charge": 0.86, "centre's_neighbours": [{"atoms": "Ge2–Ge5", "group": "GeH₃, which leaves", "length_ang": 3.884, "bond_order": 0.05, "charge": -0.33}, {"atoms": "Ge2–O1", "group": "OH", "length_ang": 1.814, "bond_order": 0.77, "charge": -0.84, "hydrogen_bonds_accepted": 1, "angle_from_the_leaving_atom": 77}, {"atoms": "Ge2–Si3", "group": "SiH₃", "length_ang": 2.407, "bond_order": 0.94, "charge": 0.43, "angle_from_the_leaving_atom": 80}, {"atoms": "Ge2–Si4", "group": "SiH₃", "length_ang": 2.402, "bond_order": 0.94, "charge": 0.43, "angle_from_the_leaving_atom": 79}, {"atoms": "Ge2–F6", "group": "F", "length_ang": 1.842, "bond_order": 0.54, "charge": -0.63, "hydrogen_bonds_accepted": 0, "angle_from_the_leaving_atom": 174}]}, {"point": "saddle 2", "what": "Between the two ends of its descents, H27 moves from O10 to Ge5.", "unstable_mode_per_cm": "986i", "that_mode_mostly_changes": ["O10–H27", "Ge5–H27"], "free_energy_at_25_C_kJ_per_mol": {"ωB97M-V": 135.6, "PBE0-D3(BJ)": 134.9, "r²SCAN-D4": 120.1, "LC-ωPBE-D3(BJ)": 148.5, "ωB97M-V in C-PCM": 133.3}, "energy_without_thermal_terms_by_ωB97M-V_kJ_per_mol": 68.0, "centre": "Ge2", "centre's_charge": 0.89, "centre's_neighbours": [{"atoms": "Ge2–Ge5", "group": "GeH₃, which leaves", "length_ang": 3.989, "bond_order": 0, "charge": -0.16}, {"atoms": "Ge2–O1", "group": "OH", "length_ang": 1.813, "bond_order": 0.78, "charge": -0.85, "hydrogen_bonds_accepted": 1, "angle_from_the_leaving_atom": 90}, {"atoms": "Ge2–Si3", "group": "SiH₃", "length_ang": 2.405, "bond_order": 0.94, "charge": 0.44, "angle_from_the_leaving_atom": 72}, {"atoms": "Ge2–Si4", "group": "SiH₃", "length_ang": 2.409, "bond_order": 0.94, "charge": 0.41, "angle_from_the_leaving_atom": 73}, {"atoms": "Ge2–F7", "group": "F", "length_ang": 1.824, "bond_order": 0.57, "charge": -0.61, "hydrogen_bonds_accepted": 0, "angle_from_the_leaving_atom": 168}], "other_changing_bonds": [{"atoms": "Ge5–H27", "length_ang": 1.9, "bond_order": 0.5}, {"atoms": "O10–H27", "length_ang": 1.209, "bond_order": 0.42}]}, {"point": "the products' complex", "molecules": "GeSi₂H₇OF₂⁻ + GeH₄ + 3 H₂O", "free_energy_at_25_C_kJ_per_mol": {"ωB97M-V": 17.0, "PBE0-D3(BJ)": 43.1, "r²SCAN-D4": 21.5, "LC-ωPBE-D3(BJ)": 29.7, "ωB97M-V in C-PCM": 21.2}, "energy_without_thermal_terms_by_ωB97M-V_kJ_per_mol": -52.9, "centre": "Ge2", "centre's_charge": 0.92, "centre's_neighbours": [{"atoms": "Ge2–Ge5", "group": "GeH₄, which leaves", "length_ang": 4.227, "bond_order": 0, "charge": 0.39}, {"atoms": "Ge2–O1", "group": "OH", "length_ang": 1.847, "bond_order": 0.69, "charge": -0.84, "hydrogen_bonds_accepted": 1}, {"atoms": "Ge2–Si3", "group": "SiH₃", "length_ang": 2.396, "bond_order": 0.94, "charge": 0.4}, {"atoms": "Ge2–Si4", "group": "SiH₃", "length_ang": 2.393, "bond_order": 0.94, "charge": 0.42}, {"atoms": "Ge2–F6", "group": "F", "length_ang": 2.038, "bond_order": 0.34, "charge": -0.67, "hydrogen_bonds_accepted": 1}, {"atoms": "Ge2–F7", "group": "F", "length_ang": 1.939, "bond_order": 0.41, "charge": -0.64, "hydrogen_bonds_accepted": 1}]}], "barrier": {"at_25_C_kJ_per_mol": {"ωB97M-V": 135.6, "PBE0-D3(BJ)": 137.8, "r²SCAN-D4": 128.2, "LC-ωPBE-D3(BJ)": 157.1, "ωB97M-V in C-PCM": 133.3}, "range_over_the_methods_kJ_per_mol": 28.9, "that_range_as_percent_of_ωB97M-V's_barrier": 21, "by_ωB97M-V_it_runs": "from the separate reactants to saddle 2", "its_parts_by_ωB97M-V_kJ_per_mol": {"energy_in_a_vacuum": 6.7, "the_continuum": 61.3, "zero_point_energy": 1.3, "thermal_enthalpy": -7.1, "minus_T_times_entropy": 73.3}, "the_same_rise_by_the_structures'_B3LYP-D4_kJ_per_mol": 141.8}, "rates": [{"celsius": 25, "barrier_by_ωB97M-V_kJ_per_mol": 135.6, "log10_of_the_rate_per_second_with_1_mol_per_L_of_etchant": {"ωB97M-V": -11.0, "PBE0-D3(BJ)": -11.3, "r²SCAN-D4": -9.7, "LC-ωPBE-D3(BJ)": -14.7, "ωB97M-V in C-PCM": -10.6}, "log10_of_the_dilute_rate_constant_from_the_separate_reactants_by_ωB97M-V_L_per_mol_s": -11.0}, {"celsius": 80, "barrier_by_ωB97M-V_kJ_per_mol": 148.3, "log10_of_the_rate_per_second_with_1_mol_per_L_of_etchant": {"ωB97M-V": -9.1, "PBE0-D3(BJ)": -9.4, "r²SCAN-D4": -7.9, "LC-ωPBE-D3(BJ)": -12.2, "ωB97M-V in C-PCM": -8.7}}], "other_minima": [{"point": "intermediate 2", "what": "an adduct", "molecules": "Ge₂Si₂H₁₁OF + F⁻ + 3 H₂O", "free_energy_at_25_C_kJ_per_mol": {"ωB97M-V": 30.8, "PBE0-D3(BJ)": 38.4, "r²SCAN-D4": 30.2, "LC-ωPBE-D3(BJ)": 38.5, "ωB97M-V in C-PCM": 30.0}, "energy_without_thermal_terms_by_ωB97M-V_kJ_per_mol": -48.3, "centre": "Ge2", "centre's_charge": 0.4, "centre's_neighbours": [{"atoms": "Ge2–Ge5", "group": "GeH₃, which leaves", "length_ang": 2.441, "bond_order": 0.97, "charge": 0.28}, {"atoms": "Ge2–O1", "group": "OH₂", "length_ang": 2.494, "bond_order": 0.18, "charge": -0.79, "hydrogen_bonds_accepted": 0, "angle_from_the_leaving_atom": 89}, {"atoms": "Ge2–Si3", "group": "SiH₃", "length_ang": 2.393, "bond_order": 0.97, "charge": 0.45, "angle_from_the_leaving_atom": 119}, {"atoms": "Ge2–Si4", "group": "SiH₃", "length_ang": 2.394, "bond_order": 0.97, "charge": 0.44, "angle_from_the_leaving_atom": 120}, {"atoms": "Ge2–F6", "group": "F", "length_ang": 1.907, "bond_order": 0.46, "charge": -0.67, "hydrogen_bonds_accepted": 0, "angle_from_the_leaving_atom": 95}]}], "net_reaction": {"about": "That bond's reaction with the neutral reagent, between separate molecules in the continuum with no explicit water, each at 1 mol/L but for water, which is pure. Against eight measured equilibria, ωB97M-V's net reactions are 28 kJ/mol (109%) too favourable for the four in which HF replaces a borate's OH, and 6 (47%) off on average for the rest. Against the NBS tables (Wagman et al., J. Phys. Chem. Ref. Data 11, Suppl. 2, 1982), ωB97M-V in SMD hydrates a lone HF 14 kJ/mol (43%) too weakly, and a water 4 kJ/mol (16%) too strongly, which by itself makes the side with HF too high.", "smiles": "F + [OH][Ge]([SiH3])([SiH3])[GeH3] >> [GeH4] + [OH][Ge]([F])([SiH3])[SiH3]", "free_energy_at_25_C_kJ_per_mol": {"ωB97M-V": -40.1, "PBE0-D3(BJ)": -23.9, "r²SCAN-D4": -39.2, "LC-ωPBE-D3(BJ)": -33.3, "CCSD(T)": -28.7, "ωB97M-V in C-PCM": -41.6}, "energy_without_thermal_terms_by_ωB97M-V_kJ_per_mol": -31.0}, "other_saddles_or_held_points": {"about": "These are the structures' own B3LYP-D4 energies, with no thermal terms, above the reactants' complex. None is on the paths above.", "list": [{"between": ["the reactants' complex", "an adduct"], "is_a_saddle": false, "energy_kJ_per_mol": 37.5, "changing_bonds_ang": ["Ge–F 3.37"]}, {"between": ["the reactants' complex", "intermediate 2"], "is_a_saddle": false, "energy_kJ_per_mol": 54.7, "changing_bonds_ang": ["Ge–F 3.37"]}, {"between": ["intermediate 2", "an adduct"], "is_a_saddle": true, "energy_kJ_per_mol": 62.4, "changing_bonds_ang": ["O–H 1.40", "F–H 1.33", "O–H 1.08", "O–H 1.18", "O–H 1.07", "O–H 1.24"]}, {"between": ["the products' complex", "an intermediate with the bond broken and a new group on the centre"], "is_a_saddle": true, "energy_kJ_per_mol": 120.5, "changing_bonds_ang": ["Ge–H 1.92", "O–H 1.18"]}, {"between": ["an intermediate with the bond broken and a new group on the centre", "an intermediate with the bond broken and a new group on the centre"], "is_a_saddle": true, "energy_kJ_per_mol": 122.5, "changing_bonds_ang": ["O–H 1.19", "O–H 1.23"]}, {"between": ["intermediate 1", "a side reaction's product"], "is_a_saddle": false, "energy_kJ_per_mol": 125.2, "changing_bonds_ang": ["Ge–Ge 4.00"]}, {"between": ["intermediate 1", "an intermediate with the bond broken and a new group on the centre"], "is_a_saddle": true, "energy_kJ_per_mol": 130.1, "changing_bonds_ang": ["Ge–F 3.13"]}, {"between": ["intermediate 1", "an intermediate with the bond broken and a new group on the centre"], "is_a_saddle": true, "energy_kJ_per_mol": 130.4, "changing_bonds_ang": ["O–H 1.20", "O–H 1.22"]}, {"between": ["intermediate 1", "an intermediate with the bond broken and a new group on the centre"], "is_a_saddle": true, "energy_kJ_per_mol": 137.0, "changing_bonds_ang": ["O–H 1.36", "Ge–F 2.18", "F–H 1.47", "O–H 1.10", "O–H 1.03"]}, {"between": ["the products' complex", "an adduct"], "is_a_saddle": true, "energy_kJ_per_mol": 145.6, "changing_bonds_ang": ["Ge–Ge 3.01", "Ge–H 2.35", "F–H 0.96"]}]}, "starts_in_the_search": 26821, "doubts": ["Some of these results are doubtful; see the notes after them."], "series": ["Ge(OH)–GeH₃, with SiH₃ or GeH₃ on the centre, in which what changes is the number of GeH₃ groups on the centre", "Ge(SiH₃)₂(OH)–GeH₃ with each etchant"], "structures_ang": {"the separate cluster": ["O 1.771 1.108 -0.641", "Ge 0.287 0.141 -0.099", "Si 0.921 -2.104 -0.653", "Si 0.048 0.493 2.266", "Ge -1.637 0.952 -1.382", "H 1.632 2.059 -0.512", "H 2.165 -2.480 0.067", "H -0.170 -3.029 -0.253", "H 1.152 -2.228 -2.116", "H 1.267 0.031 2.982", "H -0.153 1.938 2.547", "H -1.126 -0.265 2.771", "H -2.907 0.175 -0.982", "H -1.387 0.758 -2.891", "H -1.862 2.452 -1.104"], "the reactants' complex": ["O -0.452 -0.440 -1.216", "Ge 1.170 -0.972 -0.503", "Si 0.637 -2.415 1.342", "Si 2.266 -2.158 -2.280", "Ge 2.414 1.018 0.190", "F -0.496 2.242 -1.592", "F -1.612 3.049 0.243", "O -2.458 -0.648 0.641", "O -1.180 1.284 2.225", "O -3.942 1.628 -0.166", "H -0.451 0.526 -1.406", "H -0.378 -3.423 0.939", "H 0.130 -1.647 2.506", "H 1.882 -3.123 1.742", "H 3.572 -2.690 -1.809", "H 2.503 -1.248 -3.431", "H 1.422 -3.294 -2.736", "H 3.723 0.569 0.872", "H 2.767 1.890 -1.031", "H 1.599 1.862 1.189", "H -1.014 2.638 -0.726", "H -2.041 -0.070 1.318", "H -1.792 -0.632 -0.089", "H -1.295 1.977 1.531", "H -0.233 1.080 2.211", "H -3.188 2.240 -0.034", "H -3.553 0.757 0.072"], "saddle 1": ["O 1.320 0.871 -0.205", "Ge 0.178 0.504 1.168", "Si -0.801 -1.681 0.997", "Si -0.764 2.606 1.823", "Ge -2.930 0.789 -0.484", "F 1.473 0.216 2.487", "F 0.588 -1.443 -3.097", "O 3.121 -1.875 1.589", "O -0.123 0.765 -2.466", "O 2.568 -1.406 -1.168", "H 1.841 0.074 -0.474", "H -0.002 -2.633 1.813", "H -0.779 -2.117 -0.418", "H -2.186 -1.646 1.520", "H -0.844 3.492 0.638", "H -2.102 2.393 2.417", "H 0.132 3.224 2.838", "H -3.753 -0.325 -1.277", "H -3.677 2.043 -1.126", "H -3.807 0.727 0.839", "H 0.244 -0.498 -2.845", "H 2.608 -1.154 2.001", "H 2.900 -1.804 0.640", "H 0.489 0.956 -1.704", "H -0.990 0.711 -1.997", "H 1.903 -1.571 -1.871", "H 3.394 -1.215 -1.638"], "intermediate 1": ["O 0.535 1.158 0.967", "Ge -1.263 0.992 1.142", "Si -1.931 -0.900 2.472", "Si -2.389 1.729 -0.848", "Ge -0.353 -1.886 -1.303", "F -1.501 2.415 2.287", "F 3.859 -0.984 -0.497", "O 2.410 -0.202 -2.225", "O 1.623 2.177 -1.280", "O 1.899 -1.157 1.433", "H 1.030 0.318 1.163", "H -2.426 -0.408 3.785", "H -3.024 -1.608 1.766", "H -0.779 -1.805 2.684", "H -3.514 0.800 -1.115", "H -2.918 3.104 -0.652", "H -1.437 1.720 -1.985", "H -1.678 -2.735 -1.592", "H 0.037 -2.734 0.008", "H -1.140 -0.769 -0.438", "H 3.234 -0.640 -1.272", "H 1.586 -0.757 -2.150", "H 2.116 0.713 -1.943", "H 0.907 2.557 -1.811", "H 1.184 1.849 -0.450", "H 1.283 -1.811 1.053", "H 2.649 -1.137 0.802"], "saddle 2": ["O -0.650 1.873 -0.864", "Ge 1.125 1.629 -0.587", "Si 1.629 2.641 1.535", "Si 1.837 -0.518 -1.416", "Ge 0.327 -1.056 2.253", "F -2.783 -1.291 -0.842", "F 1.848 2.794 -1.790", "O -1.406 -3.448 -0.192", "O -1.718 0.197 -2.693", "O -2.075 0.349 0.872", "H -0.990 1.317 -1.618", "H 2.993 2.235 1.948", "H 1.574 4.113 1.346", "H 0.628 2.216 2.539", "H 0.905 -1.565 -0.943", "H 3.215 -0.784 -0.938", "H 1.820 -0.449 -2.899", "H 1.741 -0.541 1.756", "H 0.535 -2.603 1.986", "H 0.581 -1.021 3.810", "H -2.411 -0.347 0.183", "H -0.800 -3.154 0.509", "H -1.916 -2.633 -0.436", "H -1.117 -0.327 -3.243", "H -2.122 -0.446 -2.045", "H -1.596 1.025 0.317", "H -1.171 -0.204 1.454"], "the products' complex": ["O 0.982 1.853 0.395", "Ge 0.747 0.026 0.272", "Si -0.501 -0.721 -1.632", "Si 2.049 -1.241 1.829", "Ge -1.840 -2.987 1.720", "F 2.386 0.016 -0.939", "F -0.796 0.239 1.427", "O -2.742 1.826 0.378", "O -0.799 3.218 -1.158", "O 2.387 1.985 -2.750", "H 2.393 1.243 -2.099", "H -1.934 -0.948 -1.324", "H -0.393 0.300 -2.706", "H 0.093 -1.991 -2.123", "H 2.426 -2.538 1.212", "H 3.289 -0.479 2.135", "H 1.319 -1.502 3.095", "H -0.612 -2.926 0.794", "H -1.464 -2.458 3.112", "H -2.301 -4.453 1.839", "H -2.979 -2.143 1.126", "H -2.175 2.364 -0.215", "H -2.100 1.220 0.808", "H 1.858 2.077 0.045", "H -0.740 2.829 -2.044", "H -0.110 2.742 -0.627", "H 1.556 2.450 -2.570"], "intermediate 2": ["O 1.014 0.897 -0.347", "Ge -0.797 -0.344 -1.532", "Si 1.011 -0.593 -3.080", "Si -1.963 1.746 -1.487", "Ge -0.938 -1.871 0.367", "F -2.149 -1.227 -2.546", "F 0.205 1.670 1.978", "O 1.929 0.120 3.100", "O 2.977 -0.779 0.730", "O -2.337 1.247 2.283", "H 0.666 1.240 0.526", "H 1.384 0.728 -3.649", "H 0.615 -1.493 -4.195", "H 2.201 -1.170 -2.403", "H -3.353 1.520 -1.015", "H -2.026 2.275 -2.877", "H -1.311 2.760 -0.624", "H -0.781 -3.317 -0.152", "H 0.125 -1.609 1.446", "H -2.338 -1.747 1.008", "H -1.357 1.381 2.153", "H 2.641 -0.544 1.632", "H 1.226 0.721 2.712", "H 2.707 -1.700 0.595", "H 1.733 0.280 -0.079", "H 1.440 -0.573 3.567", "H -2.525 0.383 1.889"]}, "notes_on_the_results": {"doubts": ["For saddle 1: the surface is so flat that the vibrations don't confirm it as a saddle."]}, "run_times": ["search by a learned potential (OrbMol-v2) plus a model of solvation, 3 runs (27 atoms): 683 to 954 s each on 32 vCPUs (AMD EPYC, Intel Xeon).", "convergence of saddles, with the descents to their ends, by B3LYP-D4 in C-PCM water, in PySCF, 27 runs (27 atoms): 268 to 5,172 s each on 8 vCPUs (AMD EPYC, Intel Xeon).", "relaxation of the lowest candidates by B3LYP-D4 in C-PCM water, in PySCF, 7 runs (15 to 27 atoms): 137 to 620 s each on 8 vCPUs (AMD EPYC, Intel Xeon).", "vibrations by B3LYP-D4 in C-PCM water, in PySCF, 6 runs (27 atoms): 580 to 870 s each on 32 vCPUs (AMD EPYC).", "def2-TZVPD single points in PySCF, in four functionals in SMD water, and in ωB97M-V also in C-PCM and a vacuum, 15 runs (2 to 27 atoms): 11 to 1,497 s each on 4 vCPUs (AMD EPYC, Intel Xeon).", "search by a learned potential (OrbMol-v2) plus a model of solvation, 3 runs (12 to 15 atoms): 20 to 333 s each on 16 vCPUs (AMD EPYC).", "vibrations by B3LYP-D4 in C-PCM water, in PySCF (15 atoms): 187 s on 16 vCPUs (AMD EPYC).", "relaxation of the lowest candidates by B3LYP-D4 in C-PCM water, in PySCF, 4 runs (2 to 12 atoms): 12 to 105 s each on 4 vCPUs (AMD EPYC).", "vibrations by B3LYP-D4 in C-PCM water, in PySCF, 4 runs (2 to 12 atoms): 7 to 341 s each on 4 vCPUs (AMD EPYC).", "search by a learned potential (OrbMol-v2) plus a model of solvation, 2 runs (2 to 5 atoms): 11 to 15 s each on 4 vCPUs (AMD EPYC)."]}